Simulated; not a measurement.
{"formula": "Y4Ta2Sn3C3", "space_group": "C2/c", "property": "Bader charges", "method": {"name": "r²SCAN, with Bader's analysis of the density", "program": "our DFT code", "known_error": "In our tests on over 100 crystals, our DFT code's and VASP's mean charges of an element differed by 0.01 e in the median, and by about 0.3 e at most, in perchlorates, where our DFT code's match a calculation with all the electrons."}, "notes": ["A Bader charge is not an oxidation state: in a salt it's usually smaller, and in an alloy it also counts how the atoms share the space.", "Our own script averages the atoms' charges, and gives any maximum of the density on a bond between two like atoms of a non-metal or metalloid to those atoms.", "Electrons between the atoms, as in an electride, count as an atom's unless the density has a maximum there.", "The values leave out spin–orbit coupling."], "structure": {"cell": {"a": 10.464, "b": 6.099, "c": 15.086, "beta": 104.02}, "sites": [["Y", "8f", 0.1159, 0.0728, 0.0937], ["Y", "8f", 0.2118, 0.0899, 0.4062], ["Ta", "8f", 0.0634, 0.4118, 0.9277], ["Sn", "4e", 0, 0.8616, 0.25], ["Sn", "8f", 0.1414, 0.4425, 0.2465], ["C", "4c", 0.25, 0.25, 0], ["C", "8f", 0.0732, 0.2803, 0.5002]], "relaxed_in": "r²SCAN", "starting_structure": "a calculated one from the Open Quantum Materials Database"}, "values": {"mean_charges_e": {"Y": 1.65, "Ta": 1.4, "Sn": -1.02, "C": -2.11}, "mean_basin_volumes_Å3": {"Y": 15.1, "Ta": 15.9, "Sn": 30.9, "C": 16.2}}, "ground_state": {"method": "r²SCAN", "program": "our DFT code", "energy_above_hull_meV_per_atom": 106, "magnetic_order": "none"}, "run_times": {"this_property": ["Our DFT code, r²SCAN single point with Bader charges (24 atoms, 192 k-points): 41 s on 16 vCPUs (Intel Xeon)."]}}